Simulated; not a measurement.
{"formula": "HfCuAl", "space_group": "P-62m", "property": "electric field gradients and quadrupole couplings", "method": {"name": "r²SCAN", "program": "dft", "known_error": "In our tests on 74 crystals, 83 quadrupole couplings of various elements lay typically 10% from the measured ones, and within 25% four times in five, though small ones can be far off."}, "notes": ["The gradients are for atoms at rest. Vzz is the tensor's principal value of largest size. A coupling is the size of eQVzz/h, for the isotope's tabulated quadrupole moment Q (Stone, IAEA, INDC(NDS)-0833, 2021). A site's number counts its element's sites in the structure's order.", "Spin–orbit coupling is left out, which can move the gradients at and beside Hf. In our tests it moved some heavy elements' by next to nothing, and Bi's in Bi₂Se₃ by over half."], "caution": "Some of these results are doubtful; see the notes after them.", "structure": {"cell": {"a": 6.495, "c": 3.954}, "sites": [["Hf", "3f", 0.42, 0, 0], ["Cu", "1a", 0, 0, 0], ["Cu", "2d", "1/3", "2/3", 0.5], ["Al", "3g", 0.7536, 0, 0.5]], "relaxed_in": "r²SCAN", "starting_structure": "a calculated one from the Alexandria database"}, "values": {"sites": {"Hf": {"Vzz_1e21_V_per_m2": -21.7, "asymmetry": 0.55, "isotope": "177Hf", "quadrupole_coupling_size_MHz": 1767, "highest_NQR_line_MHz": 367}, "Cu1": {"Vzz_1e21_V_per_m2": -1.91, "asymmetry": 0.0, "Vzz_axis": "along c", "isotope": "63Cu", "quadrupole_coupling_size_MHz": 10.2, "highest_NQR_line_MHz": 5.09}, "Cu2": {"Vzz_1e21_V_per_m2": -4.49, "asymmetry": 0.0, "Vzz_axis": "along c", "isotope": "63Cu", "quadrupole_coupling_size_MHz": 23.9, "highest_NQR_line_MHz": 12.0}, "Al": {"Vzz_1e21_V_per_m2": -0.84, "asymmetry": 0.17, "isotope": "27Al", "quadrupole_coupling_size_MHz": 2.97, "highest_NQR_line_MHz": 0.887}}}, "ground_state": {"method": "r²SCAN", "program": "dft", "energy_above_hull_meV_per_atom": 0, "magnetic_order": "none"}, "notes_on_the_results": {"notes": ["By Löwdin's projections, Cu1's d orbitals hold 9.64 electrons, and dxy + dx²−y² − (dxz + dyz)/2 − dz² is −0.01, with z along the axis of Vzz; Cu2's d orbitals hold 9.61 electrons, and dxy + dx²−y² − (dxz + dyz)/2 − dz² is 0.00, with z along the axis of Vzz. These counts move charge from anions to cations, so they compare only between sites with like neighbours, and to about 0.03 electron. A positive imbalance makes Vzz more positive, but uneven p orbitals, which aren't counted, often outweigh it.", "At Hf and Al, a coarser mesh of k-points may change the gradient by up to a quarter, or by 0.04 × 10²¹ V/m² where it is small."]}, "run_times": {"this_property": ["r²SCAN single point with electric field gradients (9 atoms, 3,549 k-points): 29 s on 16 vCPUs (AMD EPYC).", "r²SCAN single point with electric field gradients (9 atoms, 1,600 k-points): 49 s on 4 vCPUs (AMD EPYC).", "r²SCAN single point (9 atoms, 832 k-points): 35 s on 4 vCPUs (AMD EPYC).", "Together these used 13 vCPU-minutes."]}}